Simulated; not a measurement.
{"formula": "C18H6F6N2O4", "space_group": "P2_1/c", "property": "point defect", "of": {"defect": "O vacancy", "site": ["O", "4e", 0.1799, 0.6586, 0.3147]}, "method": {"name": "HSE06 supercell at one k-point, with the atoms held where r²SCAN+rVV10 left them after a search in PBEsol, and corrected for its size", "program": "VASP 6.6.1, with our DFT code for the band gap and the permittivities, and pydefect 0.10.1 for the correction", "known_error": "Seven anion vacancies' levels were 0.5 eV from measured ones on average."}, "notes": ["Charges from +2 to −2 were calculated, in a supercell of 144 atoms whose images lie 9.6 Å apart. There, at one mean-value k-point, away from Γ, VASP relaxed 15 defect structures with PBEsol, and then, with r²SCAN+rVV10, the best at each charge that the defect held. A relaxation stops, often at its first step in the second functional, once it is predicted to gain under 4 meV more in the first or 8 meV in the second, and that gain is counted. One that runs out of steps may have up to 50 meV left. The size correction (after Kumagai and Oba) uses a static permittivity of 3.0 to 4.2 by axis. Of two sites it is on the one that is lowest at a charge of 0, by 1.77 eV in PBEsol. Its other charges were started only there, and on another site its levels may differ.", "The remaining notes are on the crystal's structure and ground state.", "In a crystal of molecules, the gap in r²SCAN+rVV10 was typically 35 to 45% narrower than by G₀W₀ in our tests."], "caution": "Some of these results are doubtful; see the notes after them.", "values": {"host_band_gap_eV": 3.39, "stable_charges": [0, -1], "transition_levels": [{"charges": "0/-1", "above_valence_band_eV": 2.86, "below_conduction_band_eV": 0.53}]}, "structure": {"cell": {"a": 10.365, "b": 4.792, "c": 17.428, "beta": 121.24}, "sites": [["C", "4e", 0.0127, 0.2657, 0.424], ["C", "4e", 0.0526, 0.0513, 0.4866], ["C", "4e", 0.069, 0.5803, 0.3338], ["C", "4e", 0.1128, 0.1434, 0.8987], ["C", "4e", 0.1974, 0.5666, 0.0228], ["C", "4e", 0.256, 0.2344, 0.4349], ["C", "4e", 0.2976, 0.0211, 0.498], ["C", "4e", 0.3082, -0.0113, 0.8496], ["C", "4e", 0.3981, 0.5942, 0.3067], ["H", "4e", 0.0963, 0.6328, 0.6074], ["H", "4e", 0.2331, 0.7328, 0.0715], ["H", "4e", 0.4079, 0.5756, 0.0268], ["O", "4e", 0.0476, 0.2072, 0.2032], ["O", "4e", 0.1799, 0.6586, 0.3147], ["N", "4e", 0.3535, 0.1842, 0.9071], ["F", "4e", 0.3348, 0.0179, 0.7242], ["F", "4e", 0.4004, 0.629, 0.7978], ["F", "4e", 0.4601, 0.4977, 0.6452]], "relaxed_in": "r²SCAN+rVV10", "starting_structure": "a measured one from the Crystallography Open Database"}, "ground_state": {"method": "r²SCAN+rVV10", "program": "our DFT code", "energy_above_hull_meV_per_atom": 259, "magnetic_order": "none"}, "notes_on_the_results": {"notes": ["VASP then ran HSE06 on two of the defect's structures and on the perfect cell, with the atoms held. Those are the states that were stable in r²SCAN or might become so, and the hybrid hasn't tested any other charge. The valence-band top is the perfect cell's highest level, moved by r²SCAN's step from its k-point to the true top, and the gap of 3.4 eV is HSE06's by our DFT code.", "As the Fermi level rises through the gap, the defect's charge goes from 0 to −1. (0/−1) lies 2.86 eV above the valence-band top and 0.53 eV below the conduction-band bottom. No positive state was found to be stable in the gap.", "Counting from the valence-band top, the study from r²SCAN+rVV10's energies, in the same gap, has (0/−1) at 2.66 eV.", "At a charge of 0, its 2 nearest C (at first 1.34 to 1.40 Å away) move by 0.1 to 0.4 Å inwards, and two C have formed a bond of 1.55 Å. At a charge of −1, with one unpaired electron and 67% of the atoms' spin on one O, one N and one C, its 2 nearest C (at first 1.34 to 1.40 Å away) move by 0.2 to 0.4 Å inwards, and two C have formed a bond of 1.47 Å.", "HSE06 often makes so wide a gap too narrow, by a few tenths of an eV or, in the widest, by over 2 eV, so levels may lie further from one edge or both than is given, and one just inside the true gap may be missed.", "The remaining notes are on the crystal's structure and ground state.", "Its volume ends 8% smaller than in the measured structure from which it began. The calculation leaves out thermal and zero-point expansion."]}, "run_times": {"this_property": ["Our DFT code, r²SCAN single point, 2 runs (72 atoms): 10 s (16 k-points) and 55 s (48 k-points) on 16 vCPUs.", "Our DFT code, r²SCAN single point with band energies, 4 runs (72 atoms): from 10 s (30 k-points, bands at 4 k-points) to 24 s (16 k-points, bands at 42 k-points) on 16 vCPUs (AMD EPYC), summing to 59 s.", "Our DFT code, HSE06 single point with band energies (72 atoms, 18 k-points, bands at 3 k-points): 6.7 min on 32 vCPUs (Intel Xeon).", "Our DFT code, r²SCAN DFPT Γ-point phonons, permittivity and Born charges with their ground state (72 atoms, 24 k-points, further k-points of its own for the field's response): 10 min on 16 vCPUs (Intel Xeon).", "pydefect, finite-size charge corrections, 14 runs: 2 to 4 s each on 4 vCPUs (Intel Xeon), summing to 33 s.", "Its runs, timed or not, include those on the perfect crystal, and the semilocal search for the defect's structures."]}}